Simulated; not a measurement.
{"formula": "CaCr2F12", "space_group": "P-1", "property": "one free layer's structure and bands, and the energy to peel it off the crystal", "method": {"name": "r²SCAN+U+rVV10 (U = 1 eV on Cr), with HSE06 for the gap that is marked so", "program": "dft", "known_error": "Layers with moments or a Hubbard U are all but untested against measurement, and in our tests of r²SCAN+rVV10 on others its exfoliation energies lay within the wide scatter of measurements for three crystals and 35% under the one measurement for a fourth, the gaps of 11 monolayers were on average a fifth narrower than tunnelling spectra give on a substrate (which itself narrows them), and the ionisation energies of three dichalcogenides were within 0.15 eV of the usual values on a substrate, so that with the narrow gaps their affinities came out 0.4 to 0.6 eV too large, while wide-gap BN's ionisation energy was 1.5 eV too small. Those tests were all without HSE06."}, "notes": ["Here k is in the reciprocal vectors of the layer's cell.", "The layer's gap and levels depend on the Hubbard U, and on the program: in our tests on three such layers, two programs' gaps differed by 0.03 to 0.5 eV.", "The layer's values leave out spin–orbit coupling.", "The free layer keeps the order of spins that it has within the crystal, and no other was tried.", "The shortest contact between the crystal's layers is F–F.", "The layer was relaxed with about 14 Å of vacuum between its images, keeping its symmetry, and wasn't tested for distortions or unstable vibrations. Its cell is converged to about 0.3% by its stress, with any steps made between relaxations in fixed cells.", "The space group and the ground state are the bulk crystal's, as are the sizes of the errors in the later notes, though their warnings about the method hold for the layer too.", "The remaining notes are on the crystal's structure and ground state.", "In our tests on five chlorides and bromides, the gap in r²SCAN with a U was up to 1.5 eV too narrow. We have tested no fluoride, whose gap may be several eV too narrow.", "r²SCAN+U+rVV10 can choose the wrong magnetic order, or give one to a crystal that really has none."], "caution": "Some of these results are doubtful; see the notes after them.", "values": {"exfoliation_energy_meV_per_Å2": 14.7, "exfoliation_energy_meV_per_atom": 23, "layer_band_gap_eV": 0.97, "layer_gap_is_direct": null, "layer_least_direct_gap_within_one_spin_eV": 0.99, "layer_least_direct_gap_at": "k = (0.5, −0.5)", "layer_band_gap_hse06_eV": 2.95, "layer_ionisation_energy_eV": 9.4, "layer_electron_affinity_eV": 8.43, "layer_magnetic_order": "ferromagnetic", "layer_net_moment_μB_per_formula_unit": 2.0, "layer_thickness_between_outermost_nuclei_Å": 7.47, "layer_strain_when_freed_percent": {"least": -3.6, "greatest": 1.9}, "layer_spacing_in_the_crystal_Å": 8.29, "shortest_contact_between_layers_Å": 2.74}, "structure": {"free_layer": {"layer_group_in_its_standard_setting": "p-1", "cell": {"a": 4.78, "b": 5.217, "gamma": 112.15}, "columns": ["element", "x", "y", "height_Å", "moment_within_its_sphere_μB"], "atoms": [["Ca", 0.0, 0.0, 0.0, 0.0], ["Cr", 0.6788, 0.3763, -2.313, 0.84], ["Cr", 0.3212, 0.6237, 2.313, 0.84], ["F", 0.8801, 0.5144, -3.733, 0.02], ["F", 0.4226, 0.106, -3.155, -0.03], ["F", 0.4963, 0.6025, -2.314, -0.02], ["F", 0.9012, 0.1684, -1.976, -0.01], ["F", 0.9621, 0.6287, -1.244, -0.01], ["F", 0.4781, 0.2252, -0.73, 0.01], ["F", 0.5219, 0.7748, 0.73, 0.01], ["F", 0.0379, 0.3713, 1.244, -0.01], ["F", 0.0988, 0.8316, 1.976, -0.01], ["F", 0.5037, 0.3975, 2.314, -0.02], ["F", 0.5774, 0.894, 3.155, -0.03], ["F", 0.1199, 0.4856, 3.733, 0.02]], "relaxed_in": "r²SCAN+U+rVV10 (U = 1 eV on Cr)"}, "bulk_crystal": {"cell": {"a": 4.861, "b": 5.341, "c": 8.671, "alpha": 74.8, "beta": 90.55, "gamma": 64.96}, "sites": [["Ca", "1a", 0, 0, 0], ["Cr", "2i", 0.2441, 0.5215, 0.7241], ["F", "2i", 0.0161, 0.2752, 0.1542], ["F", "2i", -0.0031, 0.7358, 0.549], ["F", "2i", 0.0424, 0.2988, 0.7719], ["F", "2i", 0.4161, 0.7449, 0.7138], ["F", "2i", 0.4871, 0.2878, 0.6303], ["F", "2i", 0.5042, 0.718, 0.0821]], "relaxed_in": "r²SCAN+U+rVV10 (U = 1 eV on Cr)", "starting_structure": "a calculated one from the Materials Project"}}, "ground_state": {"method": "r²SCAN+U+rVV10", "program": "dft", "energy_above_hull_meV_per_atom": 0, "magnetic_order": "ferromagnetic", "kind_of_order_is_decided_in_this_method": false}, "notes_on_the_results": {"notes": ["The layer's gap comes out indirect, with its valence top at k = (0.5, 0) and its conduction bottom at k = (0.5, −0.5), but by under 0.1 eV, too little for the method to settle.", "In HSE06, by the DFT code, at the same positions and without spin–orbit coupling, the layer's gap is 2.95 eV. The crystal's gap in HSE06 is 2.81 eV.", "Its electrons with a Hubbard U keep the orbitals that they fill in the crystal.", "The remaining notes are on the crystal's structure and ground state.", "The magnetic order is undecided, since the lowest states are too close to rank with confidence."]}, "run_times": {"this_property": ["r²SCAN+U+rVV10 single point, 9 runs (15 atoms, spin-polarised): from 18 s (210 k-points) to 30 s (42 k-points, cell with vacuum) on 16 vCPUs (AMD EPYC), summing to 3.4 min.", "r²SCAN+U+rVV10 relaxation in a fixed cell, 9 runs (15 atoms, 42 k-points, spin-polarised, cell with vacuum): from 35 s (6 steps) to 62 s (5 steps) on 16 vCPUs (AMD EPYC), summing to 6.8 min.", "r²SCAN+U+rVV10 single point with band energies, 2 runs (15 atoms, 42 k-points, spin-polarised, cell with vacuum): 69 s (bands at 42 k-points) and 72 s (bands at 140 k-points) on 16 vCPUs (AMD EPYC).", "HSE06 single point with band energies (15 atoms, 20 k-points, bands at 3 k-points, spin-polarised, cell with vacuum): 49 s on 32 vCPUs (AMD EPYC).", "HSE06 single point with band energies (15 atoms, 48 k-points, bands at 3 k-points, spin-polarised): 61 s on 16 vCPUs (AMD EPYC).", "Together these used 4.0 vCPU-hours."]}}